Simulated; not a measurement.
{"formula": "Rb2Zn3Se4", "space_group": "Ibam", "property": "orbital make-up of the electronic states", "method": {"name": "r²SCAN+rVV10, with Löwdin's projections of the states", "program": "our DFT code", "known_error": "In our tests on 61 crystals, our DFT code and VASP agreed within 0.05 eV on a centre and 1 point on a share nine times in ten, but another choice of orbitals often changes a share by 10 to 60% of itself, and typically moves a centre by 0.1 eV, or by 0.3 for an early metal's d and 0.7 for a metal's p."}, "notes": ["Our DFT code projects the states on free atoms' orbitals, made orthogonal by Löwdin's method, and our own script averages over energy, so counts and shares are approximate.", "A shell's centre is the mean energy of the middle 80% of its filled states, over all its element's atoms, and its marks are the means around their 10% and 90% points. Its count includes its share of the bonds, so a formally empty shell has one too.", "In our tests against measurement (in arXiv:1505.05245 and arXiv:2007.11150), r²SCAN put the d states of Zn and Cd 1.6 to 3.2 eV too high.", "Energies are from the valence-band top, and states are counted down to −17 eV. A shell may have gaps between its marks, so its centre is a mean and needn't be a level. Weight in a distant band can pull a mark far out, and the centre too.", "The shares of the highest filled and the lowest empty state are means over any states that are degenerate with them. Those within 0.3 eV can differ, since a flatter band nearby can outweigh that state.", "These states are calculated without spin–orbit coupling, which would split Rb 4p and Se 4p.", "The remaining notes are on the crystal's structure and ground state.", "The gap in r²SCAN+rVV10 is typically 20 to 30% too narrow, by our tests."], "caution": "Some of these results are doubtful; see the notes after them.", "structure": {"cell": {"a": 5.91, "b": 11.535, "c": 13.903}, "sites": [["Rb", "8j", 0.2321, 0.3782, 0], ["Zn", "4a", 0, 0, 0.25], ["Zn", "8g", 0, 0.2717, 0.25], ["Se", "16k", 0.2257, 0.1308, 0.1473]], "relaxed_in": "r²SCAN+rVV10", "starting_structure": "a guess, made by putting other elements into another crystal's structure, and relaxing or resizing it with learned potentials"}, "values": {"filled_shells": {"Rb 4p": {"electrons_per_atom": 6.0, "centre_eV": -10.64, "lower_mark_eV": -10.8, "upper_mark_eV": -10.5}, "Zn 3d": {"electrons_per_atom": 10.0, "centre_eV": -6.15, "lower_mark_eV": -6.4, "upper_mark_eV": -5.8}, "Se 4p": {"electrons_per_atom": 5.2, "centre_eV": -1.79, "lower_mark_eV": -4.5, "upper_mark_eV": -0.4}}, "shares_within_0.3_eV_of_the_valence_band_top_percent": {"Se 4p": 93, "Zn 3d": 5, "the rest": 2}, "shares_within_0.3_eV_of_the_conduction_band_bottom_percent": {"Se 4p": 11, "the rest": 88}, "shares_of_the_highest_filled_state_percent": {"Se 4p": 93, "Zn 3d": 5, "the rest": 2}, "shares_of_the_lowest_empty_state_percent": {"Se 4p": 7, "the rest": 93}}, "ground_state": {"method": "r²SCAN+rVV10", "program": "our DFT code", "energy_above_hull_meV_per_atom": 0, "magnetic_order": "none"}, "notes_on_the_results": {"notes": ["The highest energy at which Rb 4p holds most of the states is −10.47 eV, and the next band begins 3.90 eV above that.", "The rest of the states lies in shells that aren't named, such as most elements' outer s, or in no orbital, as between the atoms. At the conduction-band bottom it is so large that the named shells are a poor description. Most metals' empty p shells aren't projected on, so their neighbours' counts and shares take in part of that weight."]}, "run_times": {"this_property": ["Our DFT code, r²SCAN+rVV10 single point with density of states (18 atoms, 5×5×5 k-mesh, 11×11×11 k-mesh for the density of states): 52 s on 16 vCPUs (AMD EPYC)."]}}